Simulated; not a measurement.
{"formula": "BaNb3O7N", "space_group": "Cm", "property": "spin–orbit splittings at the band edges", "method": {"name": "r²SCAN with spin–orbit coupling", "program": "dft", "known_error": "In our tests on 11 semiconductors with no atom heavier than tellurium, r²SCAN's split-off energies were typically 5% under the measured ones (in Carrier and Wei, arXiv:cond-mat/0403409), while its gaps are usually too narrow, and its spin splittings have had only one test against measurement (Sakano et al., arXiv:1205.3005)."}, "notes": ["The bands, and so the gap, were made self-consistent with spin–orbit coupling, with no atom moved.", "The remaining notes are on the crystal's structure and ground state.", "The gap in r²SCAN is typically 20 to 30% too narrow, by our tests."], "caution": "The crystal's structure or ground state is in some doubt; see the notes after the results.", "structure": {"cell": {"a": 20.874, "b": 3.834, "c": 8.97, "beta": 91.07}, "sites": [["Ba", "2a", 0, 0, 0], ["Ba", "2a", 0.036, 0, 0.5052], ["Nb", "2a", 0.2568, 0, 0.9912], ["Nb", "2a", 0.384, 0, 0.3087], ["Nb", "2a", 0.3892, 0, 0.6798], ["Nb", "2a", 0.6476, 0, 0.193], ["Nb", "2a", 0.6493, 0, 0.8138], ["Nb", "2a", 0.7759, 0, 0.5043], ["O", "2a", 0.1662, 0, 0.1679], ["O", "2a", 0.303, 0, 0.503], ["O", "2a", 0.3083, 0, 0.1646], ["O", "2a", 0.3148, 0, 0.8473], ["O", "2a", 0.4479, 0, 0.1756], ["O", "2a", 0.453, 0, 0.8198], ["O", "2a", 0.5815, 0, 0.6849], ["O", "2a", 0.5819, 0, 0.3195], ["O", "2a", 0.5958, 0, 0.0066], ["O", "2a", 0.7195, 0, 0.6536], ["O", "2a", 0.7199, 0, 0.3461], ["O", "2a", 0.7289, 0, 0.0124], ["O", "2a", 0.8607, 0, 0.343], ["O", "2a", 0.8608, 0, 0.6594], ["N", "2a", 0.1726, 0, 0.8495], ["N", "2a", 0.4362, 0, 0.4995]], "relaxed_in": "r²SCAN", "starting_structure": "a calculated one from the Materials Project"}, "values": {"r²SCAN_gap_without_the_coupling_eV": 1.83, "r²SCAN_gap_with_the_coupling_eV": 1.83, "valence_top_at": "Γ", "conduction_bottom_at": "Γ", "valence_spin_splitting_meV": 0, "valence_spin_splitting_coefficient_α_eV_Å": "under 0.05", "conduction_spin_splitting_meV": 0, "conduction_spin_splitting_coefficient_α_eV_Å": 0.05}, "ground_state": {"method": "r²SCAN", "program": "dft", "energy_above_hull_meV_per_atom": 90, "magnetic_order": "none"}, "notes_on_the_results": {"notes": ["Without the coupling, neither edge is a threefold level that lies clear of the other bands, so no split-off energy is given.", "Spins at the valence edge: the band's two branches lie within 1 meV of each other. Near Γ they have no splitting that is linear in k, or one with a coefficient under 0.05 eV Å. The fit gives about 0.020, which is too small to be resolved here.", "Spins at the conduction edge: the band's two branches lie within 1 meV of each other. Near Γ they part by 2αk, with a linear coefficient α of 0.05 eV Å along [0 1 0], under 0.05 roughly along [0 0 1], and next to nothing at right angles to both. The spins turn the opposite way to k as k goes round the point, in Dresselhaus's pattern. Their component along any one axis makes up at most 76% of their squared length, with each direction of k weighted by its splitting squared. Rashba's pattern makes up 10% of the spins' squared length, with the same weights.", "The remaining notes are on the crystal's structure and ground state.", "Another structure of this formula, one from the Materials Project in space group Cm too but with its atoms arranged differently, lies 5 meV per atom below the crystal."]}, "run_times": {"this_property": ["r²SCAN+SOC single point with band energies (24 atoms, 36 k-points, with a search for the band edges over many further k-points): 87 s on 16 vCPUs (AMD EPYC)."]}}